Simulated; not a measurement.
{"formula": "YSc2HfS6", "space_group": "R3", "property": "magnetic ground state among collinear orders", "method": {"name": "r²SCAN", "program": "dft", "known_error": "On metals with no moment on V to Ni or in an f shell in our tests, it told rightly whether a magnet has a net moment or is an antiferromagnet in 4 of 7, gave moments to 7 of 18 that have no magnetic order, and made weak magnets' moments several times too large. Its competing phases and elements may have used any of our builds. Put on one zero, their energies agreed within 0.13 meV per atom in nine of ten, but about one magnetic run in fifty ended in another state."}, "notes": ["The moments are spins alone, and a site's is that within a sphere whose radius is about 0.4 of its atom's shortest bond.", "A label such as Sc1 counts that element's sites, in the structure's order.", "The values with spin–orbit coupling rest on a further run, with no atom moved and the spins started along c. All the others leave it out.", "The polarisation is averaged over about 0.1 eV."], "caution": "Some of these results are doubtful; see the notes after them.", "structure": {"cell": {"a": 6.532, "c": 17.925}, "sites": [["Y", "3a", 0, 0, 0], ["Sc", "3a", 0, 0, 0.1922], ["Sc", "3a", 0, 0, 0.6942], ["Hf", "3a", 0, 0, 0.5064], ["S", "9b", 0.0032, 0.3204, 0.1017], ["S", "9b", 0.0414, 0.687, 0.2651]], "relaxed_in": "r²SCAN", "starting_structure": "a calculated one from the Alexandria database"}, "values": {"magnetic_order": "ferromagnetic", "kind_of_order_is_decided_in_this_method": false, "net_moment_μB_per_formula_unit": 0.88, "magnetisation_T": 0.047, "site_moments_μB": {"Y": 0.05, "Sc1": 0.11, "Sc2": 0.17, "Hf": 0.13}, "spin_polarisation_at_fermi_level_percent": 39, "with_spin_orbit": {"sizes_of_spin_moments_μB": {"Sc": 0.15}, "net_spin_moment_μB_per_formula_unit": 0.91}, "without_it_on_the_same_k_points": {"sizes_of_spin_moments_μB": {"Sc": 0.15}, "net_spin_moment_μB_per_formula_unit": 0.93}, "list_of_orders": [{"order": "parallel spins", "energy_meV_per_magnetic_atom": 0}, {"order": "no moments", "energy_meV_per_magnetic_atom": 3.3}]}, "ground_state": {"method": "r²SCAN", "program": "dft", "energy_above_hull_meV_per_atom": 83}, "notes_on_the_results": {"notes": ["By their coarse meshes of k-points, the list's energies can be several meV off.", "The magnetic order is undecided, since the lowest states are too close to rank with confidence. One of them has no moments, and the values are for another. DFT often gives a metal weak moments that the real one lacks, so this one's may not be real.", "This is the lowest state found from nine collinear starts. The list's distances and energies, per Sc or Hf atom, are from rougher runs with fewer k-points, on the structure relaxed from parallel spins. With the full k-points, and relaxed only where that promised a gain, the best other state lies 3.7 meV per Sc or Hf atom higher.", "The minority spin has a gap of 2.27 eV, with the Fermi level within 0.05 eV of its upper edge."]}}